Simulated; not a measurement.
{"title": "Selective deposition: MoOF₄ [tetrafluorooxomolybdenum] on a layer of the inhibitor Hacac [acetylacetone (enol)] on amorphous Si₃N₄ with 4.3 NH₂ and 4.3 NH per nm²", "layer": {"each_molecule_binds_by": "Hacac + NH₂* → C₅H₇O₂* + NH₃", "molecules_in_the_full_cell": 4, "molecules_per_nm2": 3.4, "note": "The layer is taken as given here, whether or not it would form and last at a process's temperature."}, "notation": "A star marks what is bound to the surface, and an inhibitor's group is written as its formula in square brackets.", "series": [{"series": "Selective deposition: MoOF₄ [tetrafluorooxomolybdenum] on a layer of Hacac [acetylacetone (enol)] on each surface", "what_changes": "the surface"}, {"series": "Selective deposition: each precursor on a layer of Hacac [acetylacetone (enol)] on amorphous Si₃N₄ with 4.3 NH₂ and 4.3 NH per nm²", "what_changes": "the precursor"}, {"series": "Selective deposition: MoOF₄ [tetrafluorooxomolybdenum] on a layer of each inhibitor on amorphous Si₃N₄ with 4.3 NH₂ and 4.3 NH per nm²", "what_changes": "the inhibitor"}], "method": {"slab": "The slab was cut from a glass that learned NEP potentials quenched from the melt, and that r²SCAN+rVV10 relaxed to zero stress. Its lower part is held, and the cut bonds there are capped with H. The learned PET-MAD-S 1.6 annealed both the glass and the slab's top, and r²SCAN+rVV10 then chose among several forms. Learned potentials proposed the layer's packing. For this record DFT relaxed all but the 39 held atoms of the slab's 149 (Si₃₁C₂₀H₄₈N₄₂O₈), in a periodic cell of 10.73 by 10.87 Å at 87° (1.16 nm²) that is 27.5 Å high. Those atoms and that height are the full layer's.", "dft": "Plane-wave PAW DFT, with a cutoff of 570 eV (around which the plane waves fade out), the Γ point alone, Gaussian smearing of 0.01 eV and a dipole correction. Each gas is one molecule in a box, at the same cutoff. Structures were converged on r²SCAN+rVV10's own forces, to 0.05 eV/Å, or at worst 0.1, unless a doubt says otherwise, by our optimiser, in which a learned potential only chooses the next point. Each energy is then a single point with a search for lower electronic states, magnetic ones included. The values in HSE06-D3(BJ), optB88-vdW and rev-vdW-DF2 are such single points on r²SCAN+rVV10's structures, and not those methods' own minima or saddles.", "search": "The structures were proposed by the potential PET-MAD (PET-MAD-S 1.6, learned from r²SCAN without spin), with D3(BJ) added. For binding, the whole precursor was dropped on the layer from up to 32 starts, and the lowest were briefly annealed with the layer. A reaction's own start counts as bound too, unless the potential's way in to it has a hump that would hinder it. A lower start behind such a hump is noted, or listed as a reaction if it binds by over 1.8 eV. Each search's energies count from the lowest, in DFT, of a few forms of the layer alone, among them any lower one that it had itself made. These reactions were searched, unless a note says otherwise: the sort that is fastest on the clean face and up to two others, at the roomiest places that the layer leaves, and the likeliest of a few sorts of attack on the inhibitor. For each, the precursor was lowered into the layer from up to 32 starts, held with its bonds half made, and annealed. The lowest structures were climbed to saddles, or scanned along those bonds. Where the top was low, the precursor was also drawn back out by stages, to look for a higher point on its way in. DFT then converged the best path's top and its products, but didn't follow the path between them. A saddle has a negative curvature in DFT along the reacting bonds, and may have soft unstable motions besides. Where none was reached, the top is a structure that springs held, without the springs' energy, which can lie above or below the true saddle. Where the way in has a top too, the values are for the one whose free energy at 500 K is estimated to be higher, and each rate takes whichever is higher by its own method and temperature. A second learned potential also annealed some of the best structures, and its structure is used where DFT found that clearly lower. A lower pose or path, or another reaction altogether, may exist.", "states": "All of these are r²SCAN+rVV10's, unless a key names another method. An atom's number is its place in the cell, and a bonded neighbour is any atom within about 1.3 times the sum of the covalent radii, which at a saddle can be a mere contact. Energies count from the surface before the step, with any arriving gas far away. A slab's gap and edges are those of the whole thin slab at its k-points, surface states and underside included, so they aren't the material's own. The dipole is the whole cell's, and is positive where its positive end is on top. The room above a site is the mean distance to the inhibitors' nearest heavy atom from points 1.5, 3 and 4.5 Å above it, each counted up to 6 Å. Positions are those of the precursor and the atoms that hold it, with the vacuum along +z.", "rates": "Rates are by transition-state theory, from each named method's energies on r²SCAN+rVV10's structures, with a value for each temperature. The spread is the range of the methods' logarithms. rev-vdW-DF2 and optB88-vdW are close kin, so their agreement shows little. Gases are ideal, with their translation, rigid rotation, symmetry number and spin. Calculated vibrations are r²SCAN+rVV10's harmonic ones, of the whole molecule and of the surface's light atoms that it engages. A small imaginary one counts as real, and any under 50 cm⁻¹ is raised to that. Vibrations from the clean face are r²SCAN+rVV10's harmonic ones for the same sort of state without the inhibitor, so they leave out any entropy that crowding takes. Estimated vibrations come from a rule of ours, which turns a gas's rigid motions into soft vibrations and is fitted to calculated ones, so their prefactors are only typical ones. On 919 calculated states, most of them outside that fit, it misses the free energy's thermal part by 12% on average (about 13-fold in a rate at 280 °C), and by far more with bulky ligands, so it's shifted to match a like calculated state where there is one. Every site is taken to cover 0.2 nm², to match the calculated one, to ignore its neighbours and to trap each molecule that strikes it while it's empty. Desorption follows from that by detailed balance. “At once” marks a constant over kT/h, about 10¹³ s⁻¹, where this theory fails and no spread is given. A reaction's rate is how fast an unreacted site is converted for good, if that were its only reaction. A product can fall back until its by-product leaves, or until a further step uses it up, which is assumed to take a second. Only the time that a site spends unreacted is counted, so a rate can exceed that step's. The rate includes the wait for a molecule, so it can't exceed the collisions, and methods that all reach that limit may still differ on the barrier. Tunnelling, other conformers and a weakly bound molecule's free gliding are left out, so the spread isn't the whole error. These are single steps on an ideal face, and not rates of growth."}, "known_errors": ["This method's transition states missed our check against measurements: r²SCAN+rVV10 put 18 of 19, mostly of small molecules on silicon and metals, lower against the gas than experiments do, and was off by 0.38 eV on average (76% of their mean size, or 3.7 decades in a rate at 250 °C), and rev-vdW-DF2 by 0.30 eV (59%). A second check judged r²SCAN+rVV10's mean errors by pass marks that we fixed beforehand. Its measurements are mostly of small molecules, and its desorptions mostly of weakly bound ones, near 200 K. The 55 free-energy barriers to desorption from metals were 22% off, mostly too high, which passes, but is no better than guessing one value for all (rev-vdW-DF2 was 30% off, mostly too low, and misses). Without Au and Ag r²SCAN+rVV10's error is 32%, which would miss. The 31 on bare oxides and graphite were 18% off, which passes (rev-vdW-DF2 was 29% off, and misses). The 20 prefactors of desorption were 1.5 decades off, mostly too high, which only just passes, but is no better than guessing one value for all. The 16 free-energy barriers to a first reaction on metals were 26% off, mostly too low, which misses (rev-vdW-DF2 was 26% off, mostly too low, and misses). The 14 free-energy barriers to a layer's decomposition on metals were 51% off, mostly too high, which misses, and is no better than guessing one value for all (rev-vdW-DF2 was 50% off, and misses). The worst was four times too high, in a perfect layer that left its fragments no free site, and 3 more layers gave no value. The 10 chances that a precursor reacts at a collision were 4.2 decades off, too high in 8, which misses, and is no better than guessing one value for all (rev-vdW-DF2 was 4.0 decades off, too high in 8, and misses). About half of those references are our estimates from the dose that saturates a face, whereas the calculation is for its best site. The 12 chances that H₂ or CH₄ reacts at a collision with a metal were 1.6 decades off, too high in 12, which passes (rev-vdW-DF2 was 1.0 decades off, too high in 10, and passes). The 43 full layers' densities were 27% off, which misses. On metals the outcome was right for 42 of 43 molecules that react on heating, and 18 of 27 that leave whole, which misses. Another 5 of its slowest cases hadn't ended. No rate was checked for a precursor of Mo, Ru or Hf, on a native oxide, or for any precursor on a layer.", "The layer is one packing in a small periodic cell, on an ideal slab, and a missing molecule repeats in every cell. A real layer has a range of gaps, and boundaries and dirt, and can spread aside to make room. A co-reactant can also change it, as by hydrolysing a silane's remaining ligands. So these numbers don't say whether a real film grows. No barrier in a layer has been checked against a measurement.", "Forty cases on layers were searched again, from another seed and with twice the effort. In r²SCAN+rVV10, 76 bound states moved by 0.06 eV on average (5% of the binding), and three were lower by 0.2 to 0.9 eV. 126 reactions' tops moved by 0.15 eV (13% of their mean distance from the gas's level): 12 were lower by 0.2 to 1.3 eV, and 14 higher by 0.2 to 1.0. So the fastest rate at 250 °C moved over a hundredfold on 17 of 75 faces. Both searches share their potentials and their rules for sites, and can miss the same path.", "Outside the rates, energies are electronic ones, extrapolated to no smearing, with no zero-point, thermal or entropy terms and no spin–orbit coupling. They hold for this slab and coverage, and the slab's size wasn't varied for this case.", "These are calculated steps on ideal slabs, and no forecast of whether or where a film grows, even where the methods agree. A rule that we built on such steps called 22 of 50 published cases of selective deposition rightly (44%), where always saying “no selectivity” gets 25.", "The Si₃N₄ slab isn't in its lowest form. The values here count from the slab as it was prepared, unless they say otherwise."], "doubts": ["This is one patch of 1.2 nm² of one glass, whose sites differ from each other and from other patches'. Its top has tetrahedra that share an edge, which may be unusually reactive."], "on_the_full_layer": {"the_layer_alone": {"room_above_the_roomiest_site_Å": 2.3, "gap_eV": {"r²SCAN+rVV10": 2.79, "HSE06-D3(BJ)": 3.81}, "band_edges_from_the_vacuum_eV": {"r²SCAN+rVV10": {"highest_filled": -5.1, "lowest_empty": -2.31}, "HSE06-D3(BJ)": {"highest_filled": -5.69, "lowest_empty": -1.87}}, "dipole_e_Å": 0.11}, "binding": {"value": {"quantity": "adsorption energy of the whole precursor, which is negative where it binds", "eV": {"r²SCAN+rVV10": -1.31, "HSE06-D3(BJ)": -1.23, "optB88-vdW": -1.28, "rev-vdW-DF2": -1.12}, "agreement": "The slab's 4 methods with dispersion agree on the sign, and span 0.19 eV, or 15% of r²SCAN+rVV10's value."}, "held_by": "bonding of its Mo to an inhibitor's O", "shortest_distances_Å": {"its Mo to an inhibitor's O": 2.21}, "height_of_its_Mo_above_the_undisturbed_layer's_highest_heavy_atom_Å": 1.2, "bader_charge_of_the_bound_molecule_e": -0.14}, "reactions": [{"sort": "exchange of its F with the face's N–H", "equation": "N–H* + MoOF₄ → N–MoOF₃* + HF"}, {"sort": "a reaction in which the face's Si–N bond parts", "equation": "MoOF₄ → MoOF₃* + F*", "outcome": "Its products didn't keep their bonds as DFT relaxed them."}, {"sort": "an attack at the O that anchors the inhibitor, with a ligand going to the face's Si", "equation": "[C₅H₇O₂]* + MoOF₄ → F* + [C₅H₇O₂]MoOF₃"}], "not_searched": ["The clean face's reaction N–H* + MoOF₄ → N–MoF₄(OH)* wasn't searched here.", "The clean face's reaction MoOF₄ → MoOF₃* + F*, opening one of the face's Si–N bonds wasn't searched here."], "rates": {"celsius": [250, 400, 550], "gas_pressure_Pa": 10, "log10_collisions_with_a_site_per_second": [4.2, 4.2, 4.1], "the_whole_molecule": {"vibrations": "estimated", "entropy_of_adsorption_J_per_mol_K_at_400_C_and_1_bar": -152, "desorption": {"log10_prefactor_per_second_at_400_C": 15.9, "arrhenius_activation_energy_eV_at_400_C": {"r²SCAN+rVV10": 1.21, "rev-vdW-DF2": 1.02, "optB88-vdW": 1.18, "HSE06-D3(BJ)": 1.12}, "log10_rate_constant_per_second": {"r²SCAN+rVV10": [4.2, 6.8, 8.5], "rev-vdW-DF2": [6.1, 8.3, 9.6], "optB88-vdW": [4.5, 7.1, 8.7], "HSE06-D3(BJ)": [5.0, 7.5, 9.0], "spread": [1.9, 1.5, 1.1]}}, "log10_share_of_sites_taken_if_it_did_not_react": {"r²SCAN+rVV10": [-0.3, -2.7, -4.3], "rev-vdW-DF2": [-1.8, -4.1, -5.5], "optB88-vdW": [-0.5, -2.9, -4.5], "HSE06-D3(BJ)": [-0.9, -3.3, -4.9], "spread": [1.5, 1.4, 1.2]}}, "reactions": [{"equation": "N–H* + MoOF₄ → N–MoOF₃* + HF"}, {"equation": "[C₅H₇O₂]* + MoOF₄ → F* + [C₅H₇O₂]MoOF₃, where the inhibitor's group is in square brackets", "vibrations": "estimated", "over_its_transition_state_from_the_bound_molecule": {"log10_prefactor_per_second_at_400_C": 13.2, "log10_rate_constant_per_second": {"r²SCAN+rVV10": [-17.9, -11.0, -6.6], "rev-vdW-DF2": [-18.4, -11.3, -6.8], "optB88-vdW": [-17.6, -10.8, -6.4], "HSE06-D3(BJ)": [-20.4, -13.0, -8.2], "spread": [2.8, 2.2, 1.8]}}, "log10_rate_per_site_per_second_if_it_were_the_only_reaction": {"r²SCAN+rVV10": [-18.2, -13.7, -10.9], "rev-vdW-DF2": [-20.2, -15.4, -12.4], "optB88-vdW": [-18.1, -13.7, -10.9], "HSE06-D3(BJ)": [-21.3, -16.3, -13.0], "spread": [3.2, 2.6, 2.1]}}]}}, "on_the_layer_with_one_molecule_missing": {"the_layer_alone": {"room_above_the_roomiest_site_Å": 3.8, "gap_eV": {"r²SCAN+rVV10": 2.86, "HSE06-D3(BJ)": 3.88}, "band_edges_from_the_vacuum_eV": {"r²SCAN+rVV10": {"highest_filled": -5.27, "lowest_empty": -2.4}, "HSE06-D3(BJ)": {"highest_filled": -5.87, "lowest_empty": -1.99}}, "dipole_e_Å": 0.0}, "binding": {"value": {"quantity": "adsorption energy of the whole precursor, which is negative where it binds", "eV": {"r²SCAN+rVV10": -1.31, "HSE06-D3(BJ)": -1.14, "optB88-vdW": -1.27, "rev-vdW-DF2": -1.07}, "agreement": "The slab's 4 methods with dispersion agree on the sign, and span 0.24 eV, or 18% of r²SCAN+rVV10's value."}, "held_by": "bonding of its Mo to an inhibitor's O", "shortest_distances_Å": {"its Mo to an inhibitor's O": 2.22}, "height_of_its_Mo_above_the_undisturbed_layer's_highest_heavy_atom_Å": 0.4, "bader_charge_of_the_bound_molecule_e": -0.15}, "reactions": [{"sort": "exchange of its F with the face's N–H", "equation": "N–H* + MoOF₄ → N–MoOF₃* + HF", "outcome": "DFT converged a saddle, which in the learned potential leads from the whole precursor to the products. On the way in between the inhibitors, the potential found no hump that lay above both its own top of the reaction and a level 1.1 eV under the gas.", "values": [{"quantity": "energy of the saddle, from the layer and the gas apart", "eV": {"r²SCAN+rVV10": 0.59, "HSE06-D3(BJ)": 0.68, "optB88-vdW": 0.54, "rev-vdW-DF2": 0.75}, "agreement": "The slab's 4 methods with dispersion agree on the sign, and span 0.21 eV, or 36% of r²SCAN+rVV10's value."}, {"quantity": "barrier, from the bound precursor to the saddle", "eV": {"r²SCAN+rVV10": 1.9, "HSE06-D3(BJ)": 1.82, "optB88-vdW": 1.81, "rev-vdW-DF2": 1.82}, "agreement": "The slab's 4 methods with dispersion span 0.09 eV, or 5% of r²SCAN+rVV10's value."}, {"quantity": "that top less the same reaction's on the clean face, each from its own reactants apart, in its own cell and at its own best site, which needn't be the same one", "eV": {"r²SCAN+rVV10": 1.26, "HSE06-D3(BJ)": 1.53, "optB88-vdW": 1.28, "rev-vdW-DF2": 1.34}, "agreement": "The slab's 4 methods with dispersion agree on the sign, and span 0.27 eV, or 21% of r²SCAN+rVV10's value."}, {"quantity": "reaction energy with its last product in the gas, from the layer and the gas apart", "eV": {"r²SCAN+rVV10": 0.03, "HSE06-D3(BJ)": -0.17, "optB88-vdW": -0.08, "rev-vdW-DF2": 0.1}, "agreement": "The slab's 4 methods with dispersion disagree on the sign, and span 0.27 eV."}], "notes": ["HSE06-D3(BJ)'s values are less sure, since the program warned of the reaction's top (dispersion reference change)."], "states": [{"state": "the reaction's top", "energy_eV": 0.59, "lengths_Å": {"Mo139–N94": 2.04, "N94–H95": 1.42, "Mo139–F142": 2.33, "H95–F142": 1.05}, "height_of_its_Mo_above_the_undisturbed_layer's_highest_heavy_atom_Å": -1.7, "bonded_neighbours_Å": {"N94": "H96 1.04, Si62 1.77, Mo139 2.04", "H95": "F142 1.05", "Mo139": "O140 1.66, F144 1.85, F141 1.86, F143 1.87, F142 2.33, N94 2.04", "F142": "H95 1.05, Mo139 2.33"}, "bader_charges_e": {"N94": -1.67, "H95": 0.65, "Mo139": 2.91, "F142": -0.76}, "gap_eV": {"r²SCAN+rVV10": 0.24, "HSE06-D3(BJ)": 1.13}, "dipole_e_Å": -0.27}, {"state": "the surface without what leaves", "energy_eV": 0.03, "lengths_Å": {"Mo139–N94": 1.8}, "height_of_its_Mo_above_the_undisturbed_layer's_highest_heavy_atom_Å": -1.9, "other_changes_among_the_surface's_own_bonds": "N91–H96 formed, and N94–H96 parted", "bonded_neighbours_Å": {"N94": "Si62 1.70, Mo139 1.80", "Mo139": "O140 1.69, N94 1.80, F144 1.90, F143 1.91, F141 1.91"}, "bader_charges_e": {"N94": -1.64, "Mo139": 2.79}, "gap_eV": {"r²SCAN+rVV10": 2.49, "HSE06-D3(BJ)": 3.48}, "dipole_e_Å": -0.53}], "positions_Å": {"the reaction's top": "Si62 6.47 1.74 12.53; N94 6.35 2.86 13.90; H95 5.01 3.22 14.17; H96 7.18 3.48 13.85; Mo139 6.19 2.55 15.91; O140 7.73 2.22 16.44; F141 6.25 4.39 16.08; F142 4.21 3.18 14.86; F143 5.64 0.82 15.43; F144 5.07 2.41 17.38"}, "notes_on_the_results": {"doubts": ["In DFT its products didn't keep the equation's bonds while they lay together on the surface, so only their energy apart is given."]}}, {"sort": "a reaction in which the face's Si–N bond parts", "equation": "MoOF₄ → MoOF₃* + F*", "outcome": "DFT converged a saddle. On the way in between the inhibitors, the potential found no hump that lay above both its own top of the reaction and a level 1.1 eV under the gas.", "doubts": ["Some of these results are doubtful; see the notes after them."], "values": [{"quantity": "energy of the saddle, from the layer and the gas apart", "eV": {"r²SCAN+rVV10": 0.6, "HSE06-D3(BJ)": 0.9, "optB88-vdW": 0.67, "rev-vdW-DF2": 0.91}, "agreement": "The slab's 4 methods with dispersion agree on the sign, and span 0.31 eV, or 52% of r²SCAN+rVV10's value."}, {"quantity": "barrier, from the bound precursor to the saddle", "eV": {"r²SCAN+rVV10": 1.91, "HSE06-D3(BJ)": 2.04, "optB88-vdW": 1.94, "rev-vdW-DF2": 1.97}, "agreement": "The slab's 4 methods with dispersion span 0.13 eV, or 7% of r²SCAN+rVV10's value."}, {"quantity": "that top less the same reaction's on the clean face, each from its own reactants apart, in its own cell and at its own best site, which needn't be the same one", "eV": {"r²SCAN+rVV10": 1.06, "HSE06-D3(BJ)": 1.31, "optB88-vdW": 1.1, "rev-vdW-DF2": 1.18}, "agreement": "The slab's 4 methods with dispersion agree on the sign, and span 0.25 eV, or 24% of r²SCAN+rVV10's value."}, {"quantity": "reaction energy with all the products on the surface, from the layer and the gas apart", "eV": {"r²SCAN+rVV10": -1.32, "HSE06-D3(BJ)": -1.17, "optB88-vdW": -1.35, "rev-vdW-DF2": -1.1}, "agreement": "The slab's 4 methods with dispersion agree on the sign, and span 0.25 eV, or 19% of r²SCAN+rVV10's value."}], "states": [{"state": "the reaction's top", "energy_eV": 0.6, "lengths_Å": {"F141–Si62": 1.68, "Si62–N94": 2.48, "Mo139–N94": 2.12}, "height_of_its_Mo_above_the_undisturbed_layer's_highest_heavy_atom_Å": -2.1, "bonded_neighbours_Å": {"Si62": "F141 1.68, N68 1.70, N56 1.81, N48 1.90", "N94": "H96 1.02, H95 1.02, Mo139 2.12", "Mo139": "O140 1.67, F142 1.86, F143 1.88, F144 1.90, F141 2.33, N94 2.12, N91 2.44", "F141": "Si62 1.68, Mo139 2.33"}, "bader_charges_e": {"Si62": 3.15, "N94": -1.19, "Mo139": 2.87, "F141": -0.86}, "gap_eV": {"r²SCAN+rVV10": 1.97, "HSE06-D3(BJ)": 2.93}, "dipole_e_Å": -0.42}, {"state": "the products on the surface", "energy_eV": -1.32, "lengths_Å": {"F141–Si62": 1.61, "Si62–N94": 4.46, "Mo139–N94": 1.92}, "height_of_its_Mo_above_the_undisturbed_layer's_highest_heavy_atom_Å": -0.3, "bonded_neighbours_Å": {"Si62": "F141 1.61, N68 1.69, N56 1.79, N48 1.82", "N94": "H95 1.01, H96 1.02, Mo139 1.92", "Mo139": "O140 1.66, O99 2.51, F144 1.88, F143 1.88, F142 1.90, N94 1.92", "F141": "Si62 1.61"}, "bader_charges_e": {"Si62": 3.22, "N94": -1.15, "Mo139": 2.89, "F141": -0.88}, "gap_eV": {"r²SCAN+rVV10": 2.02, "HSE06-D3(BJ)": 3.06}, "dipole_e_Å": -0.71}], "notes_on_the_results": {"doubts": ["Its saddle wasn't followed down to the reactants and the products.", "Bonds that the equation doesn't show have changed in the reaction's top (Mo139–F141 parted), and its energy includes that.", "Bonds that the equation doesn't show have changed in the products on the surface (Mo139–F141 parted), and its energy includes that."]}}, {"sort": "an attack at the O that anchors the inhibitor, with a ligand going to the face's Si", "equation": "[C₅H₇O₂]* + MoOF₄ → F* + [C₅H₇O₂]MoOF₃"}], "not_searched": ["The clean face's reaction N–H* + MoOF₄ → N–MoF₄(OH)* wasn't searched here.", "The clean face's reaction MoOF₄ → MoOF₃* + F*, opening one of the face's Si–N bonds wasn't searched here."], "rates": {"celsius": [250, 400, 550], "gas_pressure_Pa": 10, "log10_collisions_with_a_site_per_second": [4.2, 4.2, 4.1], "the_whole_molecule": {"vibrations": "estimated", "desorption": {"arrhenius_activation_energy_eV_at_400_C": {"r²SCAN+rVV10": 1.28, "rev-vdW-DF2": 1.04, "optB88-vdW": 1.24, "HSE06-D3(BJ)": 1.11}, "log10_rate_constant_per_second": {"rev-vdW-DF2": [7.5, 9.7, 11.1], "optB88-vdW": [5.5, 8.2, 9.9], "HSE06-D3(BJ)": [6.8, 9.2, 10.7]}}, "log10_share_of_sites_taken_if_it_did_not_react": {"r²SCAN+rVV10": [-1.0, -3.7, -5.5], "rev-vdW-DF2": [-3.2, -5.6, -7.0], "optB88-vdW": [-1.3, -4.0, -5.8], "HSE06-D3(BJ)": [-2.5, -5.0, -6.5], "spread": [2.2, 1.9, 1.5]}}, "reactions": [{"equation": "N–H* + MoOF₄ → N–MoOF₃* + HF", "vibrations": "calculated and estimated", "over_its_transition_state_from_the_bound_molecule": {"log10_prefactor_per_second_at_400_C": 13.2, "arrhenius_activation_energy_eV_at_400_C": {"r²SCAN+rVV10": 1.9, "rev-vdW-DF2": 1.82, "optB88-vdW": 1.81, "HSE06-D3(BJ)": 1.82}, "log10_rate_constant_per_second": {"r²SCAN+rVV10": [-1.0, 1.6], "rev-vdW-DF2": [-4.3, -0.4, 2.1], "optB88-vdW": [-4.2, -0.3, 2.1], "HSE06-D3(BJ)": [-4.3, -0.4, 2.1]}}, "log10_chance_that_a_colliding_molecule_reacts_before_it_leaves": {"r²SCAN+rVV10": [-10.2, -8.9, -8.0], "rev-vdW-DF2": [-11.7, -10.1, -9.0], "optB88-vdW": [-9.7, -8.5, -7.7]}, "log10_rate_per_site_per_second_if_it_were_the_only_reaction": {"r²SCAN+rVV10": [-6.0, -4.8, -3.9], "rev-vdW-DF2": [-7.5, -5.9, -4.9], "optB88-vdW": [-5.5, -4.4, -3.6], "HSE06-D3(BJ)": [-6.8, -5.4, -4.4], "spread": [2.0, 1.5, 1.3]}}, {"equation": "MoOF₄ → MoOF₃* + F*", "vibrations": "calculated and estimated", "over_its_transition_state_from_the_bound_molecule": {"log10_prefactor_per_second_at_400_C": 11.2, "log10_rate_constant_per_second": {"r²SCAN+rVV10": [-8.3, -4.0, -1.2], "rev-vdW-DF2": [-8.9, -4.4, -1.6], "optB88-vdW": [-4.2, -1.4], "HSE06-D3(BJ)": [-9.5, -4.9, -2.0]}}, "log10_rate_per_site_per_second_if_it_were_the_only_reaction": {"r²SCAN+rVV10": [-9.3, -7.7, -6.7], "rev-vdW-DF2": [-12.2, -10.0], "optB88-vdW": [-9.9, -8.2], "HSE06-D3(BJ)": [-12.1, -9.9, -8.5]}}, {"equation": "[C₅H₇O₂]* + MoOF₄ → F* + [C₅H₇O₂]MoOF₃, where the inhibitor's group is in square brackets", "vibrations": "estimated", "over_its_transition_state_from_the_bound_molecule": {"log10_prefactor_per_second_at_400_C": 13.2, "log10_rate_constant_per_second": {"r²SCAN+rVV10": [-10.1, -4.9, -1.6], "rev-vdW-DF2": [-4.6, -1.3], "optB88-vdW": [-9.5, -4.5, -1.2], "HSE06-D3(BJ)": [-5.6, -2.2]}}, "log10_rate_per_site_per_second_if_it_were_the_only_reaction": {"rev-vdW-DF2": [-12.9, -10.1, -8.3], "optB88-vdW": [-10.8, -8.5, -7.0], "HSE06-D3(BJ)": [-13.6, -10.6, -8.7]}}]}}, "run_times": ["annealing of the layer with the learned potential PET-MAD and D3(BJ), 2 runs (138 to 149 atoms): 452 to 806 s each on 16 vCPUs (AMD EPYC).", "search for the precursor's poses on the layer with the learned potential PET-MAD and D3(BJ), 2 runs (144 to 155 atoms): 947 to 1,120 s each on 16 vCPUs (AMD EPYC).", "search for the precursor's reaction in the layer with the learned potential PET-MAD and D3(BJ), 6 runs (144 to 155 atoms): 2,196 to 4,846 s each on 16 vCPUs (AMD EPYC, Intel Xeon).", "r²SCAN+rVV10 relaxation of a molecule in the DFT code, with the learned potential PET-MAD choosing the steps, 2 runs (2 to 6 atoms): 30 s each on 8 vCPUs (AMD EPYC).", "r²SCAN+rVV10 single point of a molecule in the DFT code, with a search for lower electronic states, 2 runs (2 to 6 atoms): 26 to 47 s each on 8 vCPUs (AMD EPYC).", "r²SCAN+rVV10 relaxation, with the learned potential PET-MAD choosing the steps, 25 runs (125 to 155 atoms): 21 to 925 s each on 16 vCPUs (AMD EPYC, Intel Xeon).", "anneals by molecular dynamics, and relaxations with a learned potential, and not DFT, 7 runs (144 to 155 atoms): 126 to 168 s each on one shared H100.", "r²SCAN+rVV10 single point, with a search for lower electronic states, 18 runs (125 to 155 atoms): 59 to 203 s each on 16 vCPUs (AMD EPYC, Intel Xeon).", "r²SCAN+rVV10 search for a saddle in the DFT code, with the learned potential PET-MAD choosing the steps, 7 runs (144 to 155 atoms): 108 to 435 s each on 16 vCPUs (AMD EPYC, Intel Xeon).", "search for a free molecule's chelates with the learned potential PET-MAD and D3(BJ), 2 runs (19 atoms): 48 to 52 s each on 8 vCPUs (AMD EPYC).", "r²SCAN+rVV10 relaxation of a molecule in the DFT code, with the learned potential PET-MAD choosing the steps, 4 runs (19 atoms): 31 to 69 s each on 16 vCPUs (AMD EPYC, Intel Xeon).", "r²SCAN+rVV10 single point of a molecule in the DFT code, with a search for lower electronic states, 4 runs (19 atoms): 67 to 244 s each on 16 vCPUs (AMD EPYC, Intel Xeon).", "rev-vdW-DF2 single point, with a search for lower electronic states, 2 runs (138 to 149 atoms): 40 to 96 s each on 16 vCPUs (AMD EPYC, Intel Xeon).", "optB88-vdW single point, with a search for lower electronic states, 2 runs (138 to 149 atoms): 38 to 47 s each on 16 vCPUs (AMD EPYC, Intel Xeon).", "HSE06-D3(BJ) single point, with a search for lower electronic states (149 atoms): 147 s on 16 vCPUs (AMD EPYC).", "rev-vdW-DF2 single point of a molecule in the DFT code, with a search for lower electronic states, 2 runs (2 to 6 atoms): 18 to 29 s each on 8 vCPUs (AMD EPYC).", "optB88-vdW single point of a molecule in the DFT code, with a search for lower electronic states, 2 runs (2 to 6 atoms): 21 to 25 s each on 8 vCPUs (AMD EPYC).", "HSE06-D3(BJ) single point of a molecule in the DFT code, with a search for lower electronic states, 2 runs (2 to 6 atoms): 21 to 33 s each on 8 vCPUs (AMD EPYC).", "rev-vdW-DF2 single point of a molecule in the DFT code, with a search for lower electronic states, 2 runs (19 atoms): 20 to 61 s each on 16 vCPUs (AMD EPYC, Intel Xeon).", "optB88-vdW single point of a molecule in the DFT code, with a search for lower electronic states, 2 runs (19 atoms): 26 to 43 s each on 16 vCPUs (AMD EPYC, Intel Xeon).", "HSE06-D3(BJ) single point of a molecule in the DFT code, with a search for lower electronic states, 2 runs (19 atoms): 52 to 203 s each on 16 vCPUs (AMD EPYC, Intel Xeon).", "rev-vdW-DF2 single points on 7 structures in the DFT code, with a search for lower electronic states (155 atoms): 572 s on 16 vCPUs (Intel Xeon).", "optB88-vdW single points on 7 structures in the DFT code, with a search for lower electronic states (155 atoms): 279 s on 16 vCPUs (AMD EPYC).", "HSE06-D3(BJ) single points on 7 structures in the DFT code, with a search for lower electronic states (155 atoms): 3,712 s on 16 vCPUs (Intel Xeon).", "HSE06-D3(BJ) single point, with a search for lower electronic states (138 atoms): 17 s on one H100.", "rev-vdW-DF2 single points on 9 structures in the DFT code, with a search for lower electronic states (144 atoms): 559 s on 16 vCPUs (AMD EPYC).", "optB88-vdW single points on 9 structures in the DFT code, with a search for lower electronic states (144 atoms): 376 s on 16 vCPUs (AMD EPYC).", "HSE06-D3(BJ) single points on 9 structures in the DFT code, with a search for lower electronic states (144 atoms): 2,095 s on 16 vCPUs (AMD EPYC).", "r²SCAN+rVV10 force constants by finite differences in the DFT code, 4 runs (138 to 144 atoms): 184 to 1,661 s each on 16 vCPUs (AMD EPYC, Intel Xeon).", "r²SCAN+rVV10 force constants by finite differences in the DFT code (6 atoms): 301 s on 8 vCPUs (Intel Xeon)."]}